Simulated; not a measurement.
{"material": "amorphous Si₂Sm₂O₇ on GaN", "family": "amorphous insulators on GaN and silicon carbide", "design": {"channel": "GaN", "host": "Si", "guest": "Sm", "share": 0.5, "nitrogen": 0}, "what": "one periodic stack of amorphous Si₂Sm₂O₇ and GaN(0001), with two interfaces", "formula": "Ga120Sm20H18N120O79Si20", "method": "Quenched from the melt with the learned potential PET-MAD, and partly relaxed in r²SCAN (our DFT code) with the channel's inner planes held. The barriers use this stack's line-up, HSE06 edges for the channel, and dielectric-dependent PBE0 edges for the vibrating glass. The channel is two mirrored halves, whose backs are capped with hydrogen and face each other across a gap.", "check_against_measurements": {"summary": "Barriers for holes were compared with 18 photoemission values from three groups, mostly of simple oxides on GaN. A change of insulator within one group's values was 0.63 eV off, against 1.03 eV for predicting no change, but among the metal oxides alone it was hardly better than predicting no change. Barriers for electrons failed the same check (1.6 eV off, no better than no change), and oxynitrides, the interface's own dipole and the other properties are unchecked.", "properties": {"barrier for holes": {"bar": "missed, with an error in a change of 0.63 eV, where 0.5 was allowed and predicting no change gives 1.03", "least_change_taken_as_resolved": "0.65 eV"}}, "failed": {"barrier for electrons": "an error in a change of 1.63 eV, against a bar of 0.50 and 1.60 for predicting no change"}}, "known_limit": "Against 12 measured cases on GaN and SiC, ten of this method's conduction edges were within about 0.8 eV, as often high as low. MgO's was about 3 eV too low, and that of an oxide of Al and Ti 1.5 eV too high. So a change in the barrier for electrons between insulators was no better than predicting none. Where our DFT code holds a lanthanide's 4f shell in the core, it uses pslibrary's PAW files with an added f projector. That projector was set by agreement with VASP, so a repeat in VASP isn't wholly independent.", "caveats": ["The learned potential treated Sm as Y. DFT has Sm with its 4f shell in the core, so the edges leave out any 4f levels.", "By our own rule, a cell is partly crystallised if its cations' strongest Bragg peak is over half a perfect crystal's. Glassy ones have 0.15 to 0.4 of it, and some lie between.", "The hybrid's gaps of these glasses can miss those of real films by about 2 eV either way. Silica's is 9.9 eV against a measured 8.9 (Afanas'ev and Stesmans, 2000), and MgO's barriers on GaN are 2.3 eV for holes and 0.1 for electrons, against a measured 1.2 and 2.8 (Supardan and colleagues, 2019)."], "against_photoemission": "This very pair wasn't compared. In the check's SiO₂ on GaN, the barrier for holes is within 0.1 eV of the median of 2 series of measurements (whose values span 1.2 eV). This design may miss by another amount.", "quench_ps": 13.8, "partly_crystallised": false, "strongest_bragg_peak_of_the_cations": 0.208, "barriers_ev": {"electrons": 2.484, "holes": 1.383}, "r2scan_gap_at_one_k_point_ev": 2.102, "largest_force_left_ev_angstrom": 0.068, "structure_from_learned_potential": {"lattice_angstrom": [[9.567, 5.524, 0.0], [-9.567, 5.524, 0.0], [0.0, 0.0, 47.605]], "sites_fractional": [["Ga", 0.9977, 0.4962, 0.5875], ["Ga", 0.1682, 0.8323, 0.5886], ["Ga", 0.9962, 0.9947, 0.5894], ["Ga", 0.1665, 0.329, 0.5899], ["Ga", 0.3309, 0.662, 0.5882], ["Ga", 0.3333, 0.1642, 0.5896], ["Ga", 0.4989, 0.4944, 0.588], ["Ga", 0.6575, 0.8213, 0.5903], ["Ga", 0.505, 0.9975, 0.5903], ["Ga", 0.669, 0.3324, 0.5891], ["Ga", 0.8348, 0.6624, 0.5886], ["Ga", 0.8319, 0.1664, 0.5907], ["N", 0.1661, 0.6647, 0.576], ["N", 0.3368, 0.9989, 0.577], ["N", 0.1635, 0.1614, 0.5763], ["N", 0.3319, 0.4947, 0.5752], ["N", 0.4969, 0.8282, 0.5753], ["N", 0.5011, 0.33, 0.5759], ["N", 0.6667, 0.6603, 0.5756], ["N", 0.8267, 0.9942, 0.5782], ["N", 0.6667, 0.1644, 0.5757], ["N", 0.8337, 0.4983, 0.5744], ["N", 0.0016, 0.8325, 0.575], ["N", 0.0018, 0.3288, 0.5757], ["Ga", 0.1666, 0.6665, 0.5347], ["Ga", 0.3345, 0.0002, 0.5354], ["Ga", 0.1661, 0.166, 0.5352], ["Ga", 0.3328, 0.499, 0.5346], ["Ga", 0.4999, 0.8331, 0.5348], ["Ga", 0.5006, 0.333, 0.5348], ["Ga", 0.6669, 0.666, 0.5348], ["Ga", 0.8321, 0.9994, 0.5359], ["Ga", 0.6668, 0.1664, 0.5351], ["Ga", 0.8331, 0.5, 0.5343], ["Ga", 0.0002, 0.8333, 0.5346], ["Ga", 0.0003, 0.3321, 0.5349], ["N", 0.0, 0.5, 0.5214], ["N", 0.1667, 0.8333, 0.5214], ["N", 0.0, 0.0, 0.5214], ["N", 0.1667, 0.3333, 0.5214], ["N", 0.3333, 0.6667, 0.5214], ["N", 0.3333, 0.1667, 0.5214], ["N", 0.5, 0.5, 0.5214], ["N", 0.6667, 0.8333, 0.5214], ["N", 0.5, 0.0, 0.5214], ["N", 0.6667, 0.3333, 0.5214], ["N", 0.8333, 0.6667, 0.5214], ["N", 0.8333, 0.1667, 0.5214], ["Ga", 0.0, 0.5, 0.4803], ["Ga", 0.1667, 0.8333, 0.4803], ["Ga", 0.0, 0.0, 0.4803], ["Ga", 0.1667, 0.3333, 0.4803], ["Ga", 0.3333, 0.6667, 0.4803], ["Ga", 0.3333, 0.1667, 0.4803], ["Ga", 0.5, 0.5, 0.4803], ["Ga", 0.6667, 0.8333, 0.4803], ["Ga", 0.5, 0.0, 0.4803], ["Ga", 0.6667, 0.3333, 0.4803], ["Ga", 0.8333, 0.6667, 0.4803], ["Ga", 0.8333, 0.1667, 0.4803], ["N", 0.1667, 0.6667, 0.4668], ["N", 0.3333, 1.0, 0.4668], ["N", 0.1667, 0.1667, 0.4668], ["N", 0.3333, 0.5, 0.4668], ["N", 0.5, 0.8333, 0.4668], ["N", 0.5, 0.3333, 0.4668], ["N", 0.6667, 0.6667, 0.4668], ["N", 0.8333, 1.0, 0.4668], ["N", 0.6667, 0.1667, 0.4668], ["N", 0.8333, 0.5, 0.4668], ["N", 0.0, 0.8333, 0.4668], ["N", 1.0, 0.3333, 0.4668], ["Ga", 0.1667, 0.6667, 0.4257], ["Ga", 0.3333, 1.0, 0.4257], ["Ga", 0.1667, 0.1667, 0.4257], ["Ga", 0.3333, 0.5, 0.4257], ["Ga", 0.5, 0.8333, 0.4257], ["Ga", 0.5, 0.3333, 0.4257], ["Ga", 0.6667, 0.6667, 0.4257], ["Ga", 0.8333, 1.0, 0.4257], ["Ga", 0.6667, 0.1667, 0.4257], ["Ga", 0.8333, 0.5, 0.4257], ["Ga", 0.0, 0.8333, 0.4257], ["Ga", 1.0, 0.3333, 0.4257], ["N", 0.0, 0.5, 0.4123], ["N", 0.1667, 0.8333, 0.4123], ["N", 0.0, 0.0, 0.4123], ["N", 0.1667, 0.3333, 0.4123], ["N", 0.3333, 0.6667, 0.4123], ["N", 0.3333, 0.1667, 0.4123], ["N", 0.5, 0.5, 0.4123], ["N", 0.6667, 0.8333, 0.4123], ["N", 0.5, 0.0, 0.4123], ["N", 0.6667, 0.3333, 0.4123], ["N", 0.8333, 0.6667, 0.4123], ["N", 0.8333, 0.1667, 0.4123], ["Ga", 0.0, 0.5, 0.3712], ["Ga", 0.1667, 0.8333, 0.3712], ["Ga", 0.0, 0.0, 0.3712], ["Ga", 0.1667, 0.3333, 0.3712], ["Ga", 0.3333, 0.6667, 0.3712], ["Ga", 0.3333, 0.1667, 0.3712], ["Ga", 0.5, 0.5, 0.3712], ["Ga", 0.6667, 0.8333, 0.3712], ["Ga", 0.5, 0.0, 0.3712], ["Ga", 0.6667, 0.3333, 0.3712], ["Ga", 0.8333, 0.6667, 0.3712], ["Ga", 0.8333, 0.1667, 0.3712], ["N", 0.1667, 0.6667, 0.3577], ["N", 0.3333, 1.0, 0.3577], ["N", 0.1667, 0.1667, 0.3577], ["N", 0.3333, 0.5, 0.3577], ["N", 0.5, 0.8333, 0.3577], ["N", 0.5, 0.3333, 0.3577], ["N", 0.6667, 0.6667, 0.3577], ["N", 0.8333, 1.0, 0.3577], ["N", 0.6667, 0.1667, 0.3577], ["N", 0.8333, 0.5, 0.3577], ["N", 0.0, 0.8333, 0.3577], ["N", 1.0, 0.3333, 0.3577], ["H", 0.3333, 1.0, 0.3363], ["H", 0.1667, 0.1667, 0.3363], ["H", 0.3333, 0.5, 0.3363], ["H", 0.5, 0.8333, 0.3363], ["H", 0.6667, 0.6667, 0.3363], ["H", 0.6667, 0.1667, 0.3363], ["H", 0.8333, 0.5, 0.3363], ["H", 0.0, 0.8333, 0.3363], ["H", 1.0, 0.3333, 0.3363], ["Ga", 0.0044, 0.4978, 0.9977], ["Ga", 0.1677, 0.8266, 0.998], ["Ga", 0.0013, 0.9975, 0.0023], ["Ga", 0.1711, 0.3324, 0.9995], ["Ga", 0.3368, 0.6673, 0.0028], ["Ga", 0.3354, 0.1652, 0.0027], ["Ga", 0.5018, 0.4979, 0.0022], ["Ga", 0.6711, 0.8368, 0.0033], ["Ga", 0.5021, 0.0015, 0.0005], ["Ga", 0.6724, 0.334, 0.0018], ["Ga", 0.8363, 0.6659, 0.9978], ["Ga", 0.8379, 0.1636, 0.9975], ["N", 0.1676, 0.6643, 0.0139], ["N", 0.3314, 0.996, 0.0132], ["N", 0.1688, 0.1646, 0.0138], ["N", 0.3356, 0.4982, 0.0144], ["N", 0.5041, 0.8377, 0.0144], ["N", 0.5031, 0.3321, 0.0146], ["N", 0.669, 0.6658, 0.0131], ["N", 0.8374, 0.0018, 0.015], ["N", 0.6734, 0.1665, 0.013], ["N", 0.8385, 0.5011, 0.0126], ["N", 0.0025, 0.8299, 0.0128], ["N", 0.0027, 0.3294, 0.012], ["Ga", 0.1658, 0.6663, 0.0544], ["Ga", 0.3323, 0.9983, 0.0545], ["Ga", 0.1668, 0.1668, 0.0549], ["Ga", 0.333, 0.4993, 0.0551], ["Ga", 0.5004, 0.8343, 0.0552], ["Ga", 0.5007, 0.3333, 0.0554], ["Ga", 0.6678, 0.6664, 0.0546], ["Ga", 0.8343, 0.0016, 0.0553], ["Ga", 0.6684, 0.1664, 0.0543], ["Ga", 0.8351, 0.501, 0.054], ["Ga", 0.0005, 0.8321, 0.0541], ["Ga", 0.9999, 0.3328, 0.0535], ["N", 0.0, 0.5, 0.068], ["N", 0.1667, 0.8333, 0.068], ["N", 0.0, 0.0, 0.068], ["N", 0.1667, 0.3333, 0.068], ["N", 0.3333, 0.6667, 0.068], ["N", 0.3333, 0.1667, 0.068], ["N", 0.5, 0.5, 0.068], ["N", 0.6667, 0.8333, 0.068], ["N", 0.5, 0.0, 0.068], ["N", 0.6667, 0.3333, 0.068], ["N", 0.8333, 0.6667, 0.068], ["N", 0.8333, 0.1667, 0.068], ["Ga", 0.0, 0.5, 0.1091], ["Ga", 0.1667, 0.8333, 0.1091], ["Ga", 0.0, 0.0, 0.1091], ["Ga", 0.1667, 0.3333, 0.1091], ["Ga", 0.3333, 0.6667, 0.1091], ["Ga", 0.3333, 0.1667, 0.1091], ["Ga", 0.5, 0.5, 0.1091], ["Ga", 0.6667, 0.8333, 0.1091], ["Ga", 0.5, 0.0, 0.1091], ["Ga", 0.6667, 0.3333, 0.1091], ["Ga", 0.8333, 0.6667, 0.1091], ["Ga", 0.8333, 0.1667, 0.1091], ["N", 0.1667, 0.6667, 0.1226], ["N", 0.3333, 1.0, 0.1226], ["N", 0.1667, 0.1667, 0.1226], ["N", 0.3333, 0.5, 0.1226], ["N", 0.5, 0.8333, 0.1226], ["N", 0.5, 0.3333, 0.1226], ["N", 0.6667, 0.6667, 0.1226], ["N", 0.8333, 1.0, 0.1226], ["N", 0.6667, 0.1667, 0.1226], ["N", 0.8333, 0.5, 0.1226], ["N", 0.0, 0.8333, 0.1226], ["N", 1.0, 0.3333, 0.1226], ["Ga", 0.1667, 0.6667, 0.1637], ["Ga", 0.3333, 1.0, 0.1637], ["Ga", 0.1667, 0.1667, 0.1637], ["Ga", 0.3333, 0.5, 0.1637], ["Ga", 0.5, 0.8333, 0.1637], ["Ga", 0.5, 0.3333, 0.1637], ["Ga", 0.6667, 0.6667, 0.1637], ["Ga", 0.8333, 1.0, 0.1637], ["Ga", 0.6667, 0.1667, 0.1637], ["Ga", 0.8333, 0.5, 0.1637], ["Ga", 0.0, 0.8333, 0.1637], ["Ga", 1.0, 0.3333, 0.1637], ["N", 0.0, 0.5, 0.1771], ["N", 0.1667, 0.8333, 0.1771], ["N", 0.0, 0.0, 0.1771], ["N", 0.1667, 0.3333, 0.1771], ["N", 0.3333, 0.6667, 0.1771], ["N", 0.3333, 0.1667, 0.1771], ["N", 0.5, 0.5, 0.1771], ["N", 0.6667, 0.8333, 0.1771], ["N", 0.5, 0.0, 0.1771], ["N", 0.6667, 0.3333, 0.1771], ["N", 0.8333, 0.6667, 0.1771], ["N", 0.8333, 0.1667, 0.1771], ["Ga", 0.0, 0.5, 0.2182], ["Ga", 0.1667, 0.8333, 0.2182], ["Ga", 0.0, 0.0, 0.2182], ["Ga", 0.1667, 0.3333, 0.2182], ["Ga", 0.3333, 0.6667, 0.2182], ["Ga", 0.3333, 0.1667, 0.2182], ["Ga", 0.5, 0.5, 0.2182], ["Ga", 0.6667, 0.8333, 0.2182], ["Ga", 0.5, 0.0, 0.2182], ["Ga", 0.6667, 0.3333, 0.2182], ["Ga", 0.8333, 0.6667, 0.2182], ["Ga", 0.8333, 0.1667, 0.2182], ["N", 0.1667, 0.6667, 0.2317], ["N", 0.3333, 1.0, 0.2317], ["N", 0.1667, 0.1667, 0.2317], ["N", 0.3333, 0.5, 0.2317], ["N", 0.5, 0.8333, 0.2317], ["N", 0.5, 0.3333, 0.2317], ["N", 0.6667, 0.6667, 0.2317], ["N", 0.8333, 1.0, 0.2317], ["N", 0.6667, 0.1667, 0.2317], ["N", 0.8333, 0.5, 0.2317], ["N", 0.0, 0.8333, 0.2317], ["N", 1.0, 0.3333, 0.2317], ["H", 0.3333, 1.0, 0.2531], ["H", 0.1667, 0.1667, 0.2531], ["H", 0.3333, 0.5, 0.2531], ["H", 0.5, 0.8333, 0.2531], ["H", 0.6667, 0.6667, 0.2531], ["H", 0.6667, 0.1667, 0.2531], ["H", 0.8333, 0.5, 0.2531], ["H", 0.0, 0.8333, 0.2531], ["H", 1.0, 0.3333, 0.2531], ["O", 0.3524, 0.6207, 0.9114], ["O", 0.8356, 0.9265, 0.9177], ["O", 0.2552, 0.9069, 0.7199], ["Sm", 0.399, 0.7906, 0.7845], ["Si", 0.1102, 0.9413, 0.8365], ["Sm", 0.3476, 0.1781, 0.8862], ["O", 0.8939, 0.439, 0.7377], ["O", 0.522, 0.1312, 0.7308], ["Sm", 0.2758, 0.3014, 0.7197], ["O", 0.9829, 0.4708, 0.6256], ["O", 0.9673, 0.9004, 0.8529], ["O", 0.6966, 0.4097, 0.7766], ["Si", 0.0628, 0.5804, 0.7919], ["Si", 0.4623, 0.5626, 0.7543], ["O", 0.3454, 0.5454, 0.7304], ["O", 0.5465, 0.9241, 0.8256], ["O", 0.3267, 0.3128, 0.6754], ["Sm", 0.6652, 0.3537, 0.8251], ["O", 0.2324, 0.1049, 0.8436], ["O", 0.8319, 0.4241, 0.8991], ["O", 0.4926, 0.0382, 0.9629], ["O", 0.9537, 0.6264, 0.7787], ["O", 0.5204, 0.9737, 0.6274], ["O", 0.3495, 0.9624, 0.7698], ["Si", 0.2954, 0.2608, 0.8277], ["O", 0.1866, 0.6372, 0.7684], ["O", 0.6206, 0.6088, 0.9058], ["Si", 0.8369, 0.9837, 0.9495], ["Si", 0.0003, 0.8216, 0.6376], ["Si", 0.9887, 0.2104, 0.7163], ["O", 0.4405, 0.6184, 0.6725], ["O", 0.9838, 0.9587, 0.6284], ["O", 0.6137, 0.6943, 0.743], ["Sm", 0.5252, 0.6834, 0.9397], ["O", 0.214, 0.3225, 0.9624], ["O", 0.84, 0.126, 0.9589], ["Si", 0.9095, 0.5626, 0.8789], ["Sm", 0.4647, 0.2254, 0.7695], ["Si", 0.8289, 0.3366, 0.64], ["O", 0.757, 0.7877, 0.7009], ["O", 0.3744, 0.2036, 0.9612], ["O", 0.6909, 0.8569, 0.964], ["Sm", 0.793, 0.7943, 0.879], ["Sm", 0.5449, 0.7844, 0.7022], ["Si", 0.5792, 0.0039, 0.6591], ["O", 0.2563, 0.1431, 0.7496], ["O", 0.5263, 0.1995, 0.9173], ["O", 0.4626, 0.8583, 0.7393], ["O", 0.8286, 0.6627, 0.9593], ["O", 0.9065, 0.6832, 0.9002], ["O", 0.3378, 0.1946, 0.6273], ["O", 0.1595, 0.8066, 0.9592], ["O", 0.8661, 0.6825, 0.6264], ["Sm", 0.2277, 0.842, 0.6758], ["Sm", 0.1274, 0.4713, 0.6576], ["O", 0.3602, 0.6804, 0.965], ["O", 0.7831, 0.5944, 0.7343], ["Sm", 0.6759, 0.1925, 0.8849], ["O", 0.1671, 0.6355, 0.6875], ["O", 0.905, 0.8574, 0.7484], ["O", 0.7847, 0.072, 0.7975], ["O", 0.1877, 0.8643, 0.8531], ["Sm", 0.9944, 0.2354, 0.7898], ["Sm", 0.4256, 0.5392, 0.88], ["O", 0.8845, 0.3806, 0.6719], ["Si", 0.673, 0.0903, 0.8152], ["Sm", 0.1911, 0.6409, 0.9374], ["Sm", 0.891, 0.9597, 0.6738], ["Si", 0.3236, 0.3164, 0.6423], ["O", 0.0235, 0.4942, 0.9602], ["O", 0.4402, 0.3008, 0.8117], ["O", 0.3224, 0.6281, 0.627], ["O", 0.0895, 0.3537, 0.6977], ["O", 0.4574, 0.4144, 0.7511], ["Sm", 0.132, 0.5294, 0.7271], ["Sm", 0.7231, 0.5038, 0.9294], ["O", 0.9841, 0.4188, 0.7993], ["O", 0.8257, 0.5439, 0.8505], ["O", 0.4922, 0.4821, 0.9615], ["O", 0.6319, 0.1609, 0.6689], ["Si", 0.4636, 0.6299, 0.6397], ["O", 0.1497, 0.8339, 0.6278], ["O", 0.1009, 0.9206, 0.8036], ["O", 0.5694, 0.9642, 0.8818], ["O", 0.0789, 0.6116, 0.8748], ["O", 0.8246, 0.1458, 0.7167], ["O", 0.3344, 0.351, 0.8569], ["O", 0.4363, 0.6188, 0.7835], ["O", 0.455, 0.4765, 0.6288], ["Si", 0.5112, 0.1795, 0.9504], ["O", 0.9749, 0.9847, 0.9634], ["O", 0.1934, 0.0114, 0.9094], ["O", 0.6487, 0.3221, 0.9626], ["O", 0.0383, 0.1054, 0.7044], ["O", 0.5887, 0.155, 0.7998], ["Si", 0.3517, 0.338, 0.9485], ["O", 0.6049, 0.7496, 0.626], ["Sm", 0.7293, 0.2652, 0.7063], ["Si", 0.4035, 0.9684, 0.7369], ["Si", 0.8273, 0.5133, 0.7572], ["O", 0.1743, 0.2607, 0.81], ["O", 0.0175, 0.8422, 0.6713], ["Si", 0.1902, 0.7215, 0.8514], ["O", 0.1597, 0.6709, 0.8189], ["O", 0.5839, 0.7498, 0.8605], ["O", 0.344, 0.7385, 0.8576], ["O", 0.3677, 0.35, 0.9152], ["O", 0.551, 0.255, 0.8637], ["O", 0.747, 0.1979, 0.8418], ["O", 0.1854, 0.3251, 0.6301], ["Si", 0.7746, 0.7379, 0.7322], ["Si", 0.5161, 0.8514, 0.8574], ["O", 0.7036, 0.3518, 0.6266], ["Sm", 0.0341, 0.8655, 0.9329], ["Sm", 0.121, 0.9272, 0.7589], ["O", 0.6876, 0.9497, 0.6691], ["O", 0.8387, 0.2, 0.6287], ["O", 0.0684, 0.2793, 0.7463], ["O", 0.4451, 0.8983, 0.6794]]}, "structure_after_r2scan": {"lattice_angstrom": [[9.567, 5.524, 0.0], [-9.567, 5.524, 0.0], [0.0, 0.0, 47.605]], "sites_fractional": [["Ga", 0.9934, 0.4944, 0.5879], ["Ga", 0.1637, 0.8324, 0.5887], ["Ga", 0.9943, 0.9961, 0.5884], ["Ga", 0.1653, 0.3293, 0.5895], ["Ga", 0.3299, 0.663, 0.5875], ["Ga", 0.3317, 0.1641, 0.589], ["Ga", 0.4979, 0.4951, 0.5874], ["Ga", 0.6577, 0.8222, 0.5897], ["Ga", 0.5009, 0.9981, 0.5901], ["Ga", 0.6679, 0.3335, 0.5887], ["Ga", 0.8322, 0.6623, 0.5885], ["Ga", 0.8317, 0.1675, 0.5907], ["N", 0.1632, 0.6647, 0.5763], ["N", 0.3331, 0.9981, 0.5767], ["N", 0.1626, 0.1623, 0.5759], ["N", 0.3309, 0.4953, 0.5749], ["N", 0.4965, 0.8305, 0.5755], ["N", 0.4994, 0.3305, 0.5755], ["N", 0.6649, 0.6607, 0.5753], ["N", 0.825, 0.9953, 0.5775], ["N", 0.665, 0.164, 0.5758], ["N", 0.8322, 0.4995, 0.5741], ["N", 0.9984, 0.8324, 0.5746], ["N", 0.0007, 0.3289, 0.5755], ["Ga", 0.1659, 0.6665, 0.5349], ["Ga", 0.3338, 0.9999, 0.5353], ["Ga", 0.1661, 0.1663, 0.535], ["Ga", 0.3326, 0.4989, 0.5344], ["Ga", 0.5, 0.8337, 0.5349], ["Ga", 0.5005, 0.3331, 0.5347], ["Ga", 0.6669, 0.6661, 0.5346], ["Ga", 0.8317, 0.9997, 0.5357], ["Ga", 0.6666, 0.1662, 0.5352], ["Ga", 0.8331, 0.5003, 0.5342], ["Ga", 0.9997, 0.8332, 0.5344], ["Ga", 0.0002, 0.3322, 0.5349], ["N", 0.0, 0.5, 0.5214], ["N", 0.1667, 0.8333, 0.5214], ["N", 0.0, 0.0, 0.5214], ["N", 0.1667, 0.3333, 0.5214], ["N", 0.3333, 0.6667, 0.5214], ["N", 0.3333, 0.1667, 0.5214], ["N", 0.5, 0.5, 0.5214], ["N", 0.6667, 0.8333, 0.5214], ["N", 0.5, 0.0, 0.5214], ["N", 0.6667, 0.3333, 0.5214], ["N", 0.8333, 0.6667, 0.5214], ["N", 0.8333, 0.1667, 0.5214], ["Ga", 0.0, 0.5, 0.4803], ["Ga", 0.1667, 0.8333, 0.4803], ["Ga", 0.0, 0.0, 0.4803], ["Ga", 0.1667, 0.3333, 0.4803], ["Ga", 0.3333, 0.6667, 0.4803], ["Ga", 0.3333, 0.1667, 0.4803], ["Ga", 0.5, 0.5, 0.4803], ["Ga", 0.6667, 0.8333, 0.4803], ["Ga", 0.5, 0.0, 0.4803], ["Ga", 0.6667, 0.3333, 0.4803], ["Ga", 0.8333, 0.6667, 0.4803], ["Ga", 0.8333, 0.1667, 0.4803], ["N", 0.1667, 0.6667, 0.4668], ["N", 0.3333, 1.0, 0.4668], ["N", 0.1667, 0.1667, 0.4668], ["N", 0.3333, 0.5, 0.4668], ["N", 0.5, 0.8333, 0.4668], ["N", 0.5, 0.3333, 0.4668], ["N", 0.6667, 0.6667, 0.4668], ["N", 0.8333, 1.0, 0.4668], ["N", 0.6667, 0.1667, 0.4668], ["N", 0.8333, 0.5, 0.4668], ["N", 0.0, 0.8333, 0.4668], ["N", 1.0, 0.3333, 0.4668], ["Ga", 0.1667, 0.6667, 0.4257], ["Ga", 0.3333, 1.0, 0.4257], ["Ga", 0.1667, 0.1667, 0.4257], ["Ga", 0.3333, 0.5, 0.4257], ["Ga", 0.5, 0.8333, 0.4257], ["Ga", 0.5, 0.3333, 0.4257], ["Ga", 0.6667, 0.6667, 0.4257], ["Ga", 0.8333, 1.0, 0.4257], ["Ga", 0.6667, 0.1667, 0.4257], ["Ga", 0.8333, 0.5, 0.4257], ["Ga", 0.0, 0.8333, 0.4257], ["Ga", 1.0, 0.3333, 0.4257], ["N", 0.0, 0.5, 0.4123], ["N", 0.1667, 0.8333, 0.4123], ["N", 0.0, 0.0, 0.4123], ["N", 0.1667, 0.3333, 0.4123], ["N", 0.3333, 0.6667, 0.4123], ["N", 0.3333, 0.1667, 0.4123], ["N", 0.5, 0.5, 0.4123], ["N", 0.6667, 0.8333, 0.4123], ["N", 0.5, 0.0, 0.4123], ["N", 0.6667, 0.3333, 0.4123], ["N", 0.8333, 0.6667, 0.4123], ["N", 0.8333, 0.1667, 0.4123], ["Ga", 0.0, 0.5, 0.3712], ["Ga", 0.1667, 0.8333, 0.3712], ["Ga", 0.0, 0.0, 0.3712], ["Ga", 0.1667, 0.3333, 0.3712], ["Ga", 0.3333, 0.6667, 0.3712], ["Ga", 0.3333, 0.1667, 0.3712], ["Ga", 0.5, 0.5, 0.3712], ["Ga", 0.6667, 0.8333, 0.3712], ["Ga", 0.5, 0.0, 0.3712], ["Ga", 0.6667, 0.3333, 0.3712], ["Ga", 0.8333, 0.6667, 0.3712], ["Ga", 0.8333, 0.1667, 0.3712], ["N", 0.1667, 0.6667, 0.3577], ["N", 0.3333, 1.0, 0.3577], ["N", 0.1667, 0.1667, 0.3577], ["N", 0.3333, 0.5, 0.3577], ["N", 0.5, 0.8333, 0.3577], ["N", 0.5, 0.3333, 0.3577], ["N", 0.6667, 0.6667, 0.3577], ["N", 0.8333, 1.0, 0.3577], ["N", 0.6667, 0.1667, 0.3577], ["N", 0.8333, 0.5, 0.3577], ["N", 0.0, 0.8333, 0.3577], ["N", 1.0, 0.3333, 0.3577], ["H", 0.3333, 1.0, 0.3363], ["H", 0.1667, 0.1667, 0.3363], ["H", 0.3333, 0.5, 0.3363], ["H", 0.5, 0.8333, 0.3363], ["H", 0.6667, 0.6667, 0.3363], ["H", 0.6667, 0.1667, 0.3363], ["H", 0.8333, 0.5, 0.3363], ["H", 0.0, 0.8333, 0.3363], ["H", 1.0, 0.3333, 0.3363], ["Ga", 0.0025, 0.5014, 0.9977], ["Ga", 0.167, 0.831, 0.9989], ["Ga", 0.9997, 0.0028, 0.003], ["Ga", 0.1711, 0.336, 0.9993], ["Ga", 0.334, 0.6696, 0.0023], ["Ga", 0.3359, 0.1695, 0.0026], ["Ga", 0.5017, 0.5019, 0.0024], ["Ga", 0.6713, 0.842, 0.0035], ["Ga", 0.5017, 0.0059, 0.9999], ["Ga", 0.6721, 0.3384, 0.0024], ["Ga", 0.8349, 0.6701, 0.9981], ["Ga", 0.8367, 0.1698, 0.998], ["N", 0.1662, 0.6673, 0.0141], ["N", 0.3323, 0.0008, 0.0134], ["N", 0.1697, 0.1688, 0.0139], ["N", 0.3351, 0.5017, 0.0144], ["N", 0.5023, 0.8407, 0.014], ["N", 0.5024, 0.3359, 0.0149], ["N", 0.6679, 0.6704, 0.0135], ["N", 0.8365, 0.0072, 0.0154], ["N", 0.6719, 0.1699, 0.0134], ["N", 0.8379, 0.5055, 0.0131], ["N", 0.0014, 0.835, 0.0131], ["N", 0.0034, 0.3339, 0.0121], ["Ga", 0.1656, 0.6663, 0.0545], ["Ga", 0.3326, 0.9991, 0.0545], ["Ga", 0.1671, 0.1675, 0.0549], ["Ga", 0.3329, 0.4998, 0.055], ["Ga", 0.4999, 0.8346, 0.0549], ["Ga", 0.5005, 0.3337, 0.0555], ["Ga", 0.6676, 0.667, 0.0547], ["Ga", 0.834, 0.002, 0.0555], ["Ga", 0.668, 0.1666, 0.0544], ["Ga", 0.8352, 0.5016, 0.0541], ["Ga", 0.0002, 0.8327, 0.0541], ["Ga", 0.0002, 0.3334, 0.0535], ["N", 0.0, 0.5, 0.068], ["N", 0.1667, 0.8333, 0.068], ["N", 0.0, 0.0, 0.068], ["N", 0.1667, 0.3333, 0.068], ["N", 0.3333, 0.6667, 0.068], ["N", 0.3333, 0.1667, 0.068], ["N", 0.5, 0.5, 0.068], ["N", 0.6667, 0.8333, 0.068], ["N", 0.5, 0.0, 0.068], ["N", 0.6667, 0.3333, 0.068], ["N", 0.8333, 0.6667, 0.068], ["N", 0.8333, 0.1667, 0.068], ["Ga", 0.0, 0.5, 0.1091], ["Ga", 0.1667, 0.8333, 0.1091], ["Ga", 0.0, 0.0, 0.1091], ["Ga", 0.1667, 0.3333, 0.1091], ["Ga", 0.3333, 0.6667, 0.1091], ["Ga", 0.3333, 0.1667, 0.1091], ["Ga", 0.5, 0.5, 0.1091], ["Ga", 0.6667, 0.8333, 0.1091], ["Ga", 0.5, 0.0, 0.1091], ["Ga", 0.6667, 0.3333, 0.1091], ["Ga", 0.8333, 0.6667, 0.1091], ["Ga", 0.8333, 0.1667, 0.1091], ["N", 0.1667, 0.6667, 0.1226], ["N", 0.3333, 1.0, 0.1226], ["N", 0.1667, 0.1667, 0.1226], ["N", 0.3333, 0.5, 0.1226], ["N", 0.5, 0.8333, 0.1226], ["N", 0.5, 0.3333, 0.1226], ["N", 0.6667, 0.6667, 0.1226], ["N", 0.8333, 1.0, 0.1226], ["N", 0.6667, 0.1667, 0.1226], ["N", 0.8333, 0.5, 0.1226], ["N", 0.0, 0.8333, 0.1226], ["N", 1.0, 0.3333, 0.1226], ["Ga", 0.1667, 0.6667, 0.1637], ["Ga", 0.3333, 1.0, 0.1637], ["Ga", 0.1667, 0.1667, 0.1637], ["Ga", 0.3333, 0.5, 0.1637], ["Ga", 0.5, 0.8333, 0.1637], ["Ga", 0.5, 0.3333, 0.1637], ["Ga", 0.6667, 0.6667, 0.1637], ["Ga", 0.8333, 1.0, 0.1637], ["Ga", 0.6667, 0.1667, 0.1637], ["Ga", 0.8333, 0.5, 0.1637], ["Ga", 0.0, 0.8333, 0.1637], ["Ga", 1.0, 0.3333, 0.1637], ["N", 0.0, 0.5, 0.1771], ["N", 0.1667, 0.8333, 0.1771], ["N", 0.0, 0.0, 0.1771], ["N", 0.1667, 0.3333, 0.1771], ["N", 0.3333, 0.6667, 0.1771], ["N", 0.3333, 0.1667, 0.1771], ["N", 0.5, 0.5, 0.1771], ["N", 0.6667, 0.8333, 0.1771], ["N", 0.5, 0.0, 0.1771], ["N", 0.6667, 0.3333, 0.1771], ["N", 0.8333, 0.6667, 0.1771], ["N", 0.8333, 0.1667, 0.1771], ["Ga", 0.0, 0.5, 0.2182], ["Ga", 0.1667, 0.8333, 0.2182], ["Ga", 0.0, 0.0, 0.2182], ["Ga", 0.1667, 0.3333, 0.2182], ["Ga", 0.3333, 0.6667, 0.2182], ["Ga", 0.3333, 0.1667, 0.2182], ["Ga", 0.5, 0.5, 0.2182], ["Ga", 0.6667, 0.8333, 0.2182], ["Ga", 0.5, 0.0, 0.2182], ["Ga", 0.6667, 0.3333, 0.2182], ["Ga", 0.8333, 0.6667, 0.2182], ["Ga", 0.8333, 0.1667, 0.2182], ["N", 0.1667, 0.6667, 0.2317], ["N", 0.3333, 1.0, 0.2317], ["N", 0.1667, 0.1667, 0.2317], ["N", 0.3333, 0.5, 0.2317], ["N", 0.5, 0.8333, 0.2317], ["N", 0.5, 0.3333, 0.2317], ["N", 0.6667, 0.6667, 0.2317], ["N", 0.8333, 1.0, 0.2317], ["N", 0.6667, 0.1667, 0.2317], ["N", 0.8333, 0.5, 0.2317], ["N", 0.0, 0.8333, 0.2317], ["N", 1.0, 0.3333, 0.2317], ["H", 0.3333, 1.0, 0.2531], ["H", 0.1667, 0.1667, 0.2531], ["H", 0.3333, 0.5, 0.2531], ["H", 0.5, 0.8333, 0.2531], ["H", 0.6667, 0.6667, 0.2531], ["H", 0.6667, 0.1667, 0.2531], ["H", 0.8333, 0.5, 0.2531], ["H", 0.0, 0.8333, 0.2531], ["H", 1.0, 0.3333, 0.2531], ["O", 0.3537, 0.642, 0.9094], ["O", 0.8365, 0.9499, 0.9179], ["O", 0.2417, 0.917, 0.722], ["Sm", 0.3886, 0.8006, 0.7878], ["Si", 0.1272, 0.9763, 0.8365], ["Sm", 0.3628, 0.1953, 0.8841], ["O", 0.8895, 0.4644, 0.7363], ["O", 0.5123, 0.1404, 0.7313], ["Sm", 0.2841, 0.327, 0.7186], ["O", 0.9699, 0.4618, 0.6252], ["O", 0.0024, 0.9583, 0.8566], ["O", 0.7043, 0.4466, 0.7752], ["Si", 0.0506, 0.6055, 0.7942], ["Si", 0.4657, 0.5845, 0.7555], ["O", 0.3482, 0.5685, 0.7317], ["O", 0.5549, 0.9532, 0.8249], ["O", 0.3336, 0.3135, 0.6743], ["Sm", 0.699, 0.402, 0.8245], ["O", 0.2627, 0.1358, 0.8371], ["O", 0.8545, 0.4577, 0.8973], ["O", 0.4941, 0.0466, 0.9624], ["O", 0.9659, 0.6633, 0.7751], ["O", 0.4937, 0.98, 0.6283], ["O", 0.3448, 0.9812, 0.7718], ["Si", 0.3084, 0.2974, 0.827], ["O", 0.1706, 0.6112, 0.7739], ["O", 0.6244, 0.6265, 0.904], ["Si", 0.8359, 0.0007, 0.9499], ["Si", 0.9878, 0.827, 0.6377], ["Si", 0.9915, 0.2275, 0.7174], ["O", 0.4365, 0.6199, 0.672], ["O", 0.9761, 0.9647, 0.6271], ["O", 0.6113, 0.7201, 0.7437], ["Sm", 0.5256, 0.6939, 0.9396], ["O", 0.214, 0.3275, 0.9621], ["O", 0.8356, 0.1414, 0.9591], ["Si", 0.9252, 0.6033, 0.8798], ["Sm", 0.4674, 0.2506, 0.7715], ["Si", 0.809, 0.321, 0.6422], ["O", 0.7554, 0.819, 0.7015], ["O", 0.376, 0.2111, 0.9612], ["O", 0.6922, 0.8726, 0.9646], ["Sm", 0.8059, 0.8169, 0.877], ["Sm", 0.5311, 0.7957, 0.7022], ["Si", 0.576, 0.02, 0.6579], ["O", 0.2576, 0.1711, 0.7513], ["O", 0.5423, 0.2247, 0.9178], ["O", 0.4412, 0.8632, 0.7409], ["O", 0.8228, 0.6728, 0.9601], ["O", 0.9224, 0.7132, 0.9029], ["O", 0.3365, 0.1943, 0.6266], ["O", 0.1608, 0.8172, 0.9605], ["O", 0.8565, 0.6863, 0.6265], ["Sm", 0.2305, 0.8736, 0.6749], ["Sm", 0.1268, 0.4838, 0.6565], ["O", 0.3466, 0.6769, 0.9645], ["O", 0.7938, 0.636, 0.7331], ["Sm", 0.7021, 0.2174, 0.8857], ["O", 0.1829, 0.6645, 0.6858], ["O", 0.8902, 0.8939, 0.7509], ["O", 0.787, 0.0987, 0.7945], ["O", 0.2121, 0.9068, 0.8539], ["Sm", 0.9963, 0.2829, 0.793], ["Sm", 0.4312, 0.5654, 0.8769], ["O", 0.8865, 0.3915, 0.6723], ["Si", 0.6815, 0.1158, 0.8147], ["Sm", 0.1792, 0.6487, 0.9353], ["Sm", 0.8904, 0.9924, 0.6726], ["Si", 0.325, 0.3185, 0.6413], ["O", 0.0108, 0.4977, 0.9601], ["O", 0.4627, 0.3585, 0.8134], ["O", 0.3257, 0.6331, 0.626], ["O", 0.096, 0.3713, 0.6987], ["O", 0.4693, 0.4422, 0.7505], ["Sm", 0.1329, 0.5563, 0.7271], ["Sm", 0.7191, 0.5113, 0.9288], ["O", 0.9446, 0.4545, 0.8068], ["O", 0.8404, 0.6101, 0.8531], ["O", 0.493, 0.4884, 0.9621], ["O", 0.6584, 0.1872, 0.6639], ["Si", 0.4646, 0.6326, 0.6392], ["O", 0.1373, 0.8385, 0.6276], ["O", 0.0861, 0.9265, 0.8053], ["O", 0.5591, 0.9853, 0.8814], ["O", 0.0921, 0.6485, 0.8743], ["O", 0.8274, 0.1547, 0.7121], ["O", 0.3187, 0.3601, 0.8584], ["O", 0.4401, 0.6337, 0.7855], ["O", 0.4552, 0.4787, 0.6282], ["Si", 0.5145, 0.19, 0.9504], ["O", 0.9749, 0.0064, 0.9644], ["O", 0.2248, 0.0324, 0.9118], ["O", 0.6498, 0.33, 0.9638], ["O", 0.0479, 0.1256, 0.7068], ["O", 0.6007, 0.189, 0.8013], ["Si", 0.3537, 0.3455, 0.9485], ["O", 0.6055, 0.7523, 0.6255], ["Sm", 0.7251, 0.2788, 0.7073], ["Si", 0.3911, 0.9801, 0.7388], ["Si", 0.8309, 0.5478, 0.7552], ["O", 0.187, 0.2974, 0.8091], ["O", 0.0067, 0.8559, 0.6711], ["Si", 0.2011, 0.758, 0.851], ["O", 0.1547, 0.71, 0.8188], ["O", 0.5958, 0.7838, 0.8587], ["O", 0.3509, 0.7614, 0.8534], ["O", 0.3759, 0.3654, 0.9155], ["O", 0.5841, 0.2955, 0.8643], ["O", 0.7683, 0.2141, 0.8415], ["O", 0.186, 0.3259, 0.6296], ["Si", 0.7725, 0.7728, 0.7329], ["Si", 0.5221, 0.8793, 0.8563], ["O", 0.6994, 0.3535, 0.6257], ["Sm", 0.0471, 0.895, 0.934], ["Sm", 0.1085, 0.9517, 0.7593], ["O", 0.6711, 0.9509, 0.6657], ["O", 0.8359, 0.194, 0.6291], ["O", 0.0514, 0.3015, 0.7478], ["O", 0.4572, 0.9476, 0.6827]]}, "definitions": "The barrier for holes is the channel's valence edge less the insulator's, and that for electrons is the insulator's conduction edge less the channel's. By our own rule, the glass's valence edge passes over one filled level for every 20 anions, which in oxides usually puts it 0.2 to 0.7 eV under the highest, and with nitrogen can put it further. Its conduction edge passes over up to as many empty levels that are spread over fewer than ten atoms.", "run_times": ["r²SCAN and HSE06 on the channel's crystal in our DFT code (4 atoms): 11 s on 16 vCPUs (Intel Xeon).", "melt, quench and vibrations of the glass with PET-MAD, 6 runs (110 atoms): 1,749 to 2,078 s each on 4 vCPUs (AMD EPYC).", "r²SCAN relaxation of the glass in our DFT code, 6 runs (110 atoms): 252 to 716 s each on 16 vCPUs (Intel Xeon).", "levels of the glass in our DFT code, once with HSE06 and twice with dielectric-dependent PBE0, 6 runs (110 atoms): 326 to 575 s each on 16 vCPUs (Intel Xeon).", "melt and quench of the insulator on the channel with PET-MAD, 10 runs (287 atoms): 1,503 to 2,145 s each on 16 vCPUs (AMD EPYC).", "r²SCAN relaxation of the stack in our DFT code, 10 runs (377 atoms): 416 to 1,631 s each on 16 vCPUs (Intel Xeon)."]}